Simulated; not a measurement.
{"material": "amorphous HfO₂", "defect": "Fe in place of Hf", "method": "These results are calculated by density functional theory, in the hybrid HSE06 unless a key names another functional. The film is modelled by 6 periodic cells, with no surface, which were chosen from 12 for a low energy and a wide gap. First the learned potential PET-MAD-S 1.6 quenched them from the melt at about 70 K/ps, with springs to keep hot anions from pairing. r²SCAN then aged each by keeping whichever of over 100 local disturbances lowered it, and r²SCAN+rVV10 relaxed it to zero stress. Plain r²SCAN then relaxed its atoms once more. Each site is a random Hf atom of a cell. The film only relaxes about the defect, and isn't melted or annealed with it, so an impurity that was there during growth may be bonded otherwise. Our plane-wave PAW DFT code relaxed each charge at fixed volume and spin, first in r²SCAN (500 eV) from distorted starts and from the neighbouring charges' structures, and then in HSE06 (450 eV) from the best of those, at Γ. Spin–orbit coupling and zero-point motion are left out. Charged cells have Kumagai and Oba's correction, and vertical levels that of Gake et al., both in our own code, with the film's dielectric constants from perturbation theory in r²SCAN, at Γ in one to three of its cells.", "known_error": "In our tests, mostly on vacancies, H and main-group guests in oxides and nitrides, a site's thermodynamic level in HSE06 moved by 0.05 eV in VASP at the same structures (root mean square), by 0.2 in a cell four times as large, and by 0.2 with 60% more starts, which moved a mean of six sites by 0.1. Most hardly moved, and a few by 1 eV or more. Those starts moved HSE06's vertical levels by 0.4 eV, and formation energies in both HSE06 and r²SCAN by 0.2, apart from two sites in Si₃N₄. Where we compared them, HSE06's gaps of such cells lay from about 1.5 eV under measured ones (SiO₂ and AlN) to about 1 over (Nb₂O₅), so whether a level near an edge is in a real film's gap isn't settled.", "check_against_measurements": "In HSE06, eleven vertical levels in amorphous oxides were 0.9 eV from measured absorption, photoemission and detrapping energies (root mean square), which misses our bar of 0.6, though an absorption also has the attraction that these leave out. The error in a change was 1.2 eV, against 2.1 for predicting none. HSE06's thermodynamic levels in two silicate glasses failed against redox potentials in melts: under 80% of pairs were in order, and changes were worse than predicting none. A melt compensates each charge and these cells don't, and the errors follow the defect's charge, by about 1 eV for each unit.", "definitions": "A level is the Fermi level at which two relaxed charges are equal in energy, whatever barrier lies between them. A vertical level keeps the atoms of its first charge, and has no attraction between electron and hole. Each method's edges are its own highest filled and lowest empty levels of the same cell with nothing added. They can be tail states, and they and the film's own traps can lie on the miscoordinated atoms that a fast quench leaves. U is the level at which a charge gains an electron less that at which it loses one. It is given only at sites where every carrier is on or beside the defect, and the spin on the Fe changes in both steps with no bond between anions made or broken, so its mean needn't be the difference of the mean levels. A carrier counts as spread if under about half of it lies in a sphere of 15 atoms' volume. So small a cell can't hold a shallow, hydrogen-like state. A state with no unpaired electron is spin-restricted. Each method has its own state of each charge, which is the lowest that it found, except that one with a spread carrier has to be 0.7 eV lower to count, and one with a carrier trapped elsewhere 0.5 eV. Charges that weren't tried can be lower, as the film itself can trap further carriers. A bond is any contact within 0.45 Å of the covalent radii's sum that no third atom bridges at over 80°. Formation energies have the Fermi level at the method's own valence edge, and exchange atoms with bcc Fe and hcp Hf. They leave out what the glass itself gained, where undoing the defect shows a gain. If the Fe held all the change, its formal valence would be the charge plus 4. An atom's spin or share is that in its Voronoi cell.", "charges_tried": ["+1", "0", "−1", "−2", "−3"], "site": "2 of 6", "place_angstrom": [2.89, 4.46, 9.14], "bonds_of_the_Hf_that_was_there_in_r2scan": "O at 2.05, O at 2.10, O at 2.10, O at 2.11, O at 2.27, O at 2.27, O at 2.33, O at 2.34 Å", "the_host_cells_atoms_by_number_of_bonds_in_r2scan": {"Hf": {"6": 9, "7": 20, "8": 6, "9": 1}, "O": {"2": 1, "3": 37, "4": 32, "5": 2}}, "structure_before_relaxing_made_from_the_r2scan_host": {"lattice_angstrom": [[10.716, 0.198, -0.135], [0.195, 10.856, 0.181], [-0.131, 0.181, 10.721]], "positions_angstrom": {"Hf1": [1.67, 3.96, 5.41], "Hf2": [6.84, 9.04, 3.73], "Hf3": [1.4, 0.49, 5.13], "Hf4": [10.37, 1.7, 2.47], "Hf5": [6.75, 5.89, 2.44], "Hf6": [5.94, 1.47, 8.75], "Hf7": [9.3, 11.17, 10.78], "Hf8": [10.06, 5.91, 7.61], "Hf9": [9.34, 3.9, 4.69], "Hf10": [5.9, 4.32, 7.35], "Hf11": [5.94, 4.17, 10.67], "Hf12": [2.96, 1.64, 7.52], "Hf13": [10.06, 9.2, 4.92], "Hf14": [5.26, 6.97, 9.06], "Hf15": [3.14, 9.58, 9.57], "Hf16": [7.66, 6.71, 5.67], "Hf17": [6.6, 9.41, 0.5], "Hf18": [2.44, 4.19, 1.81], "Hf19": [4.82, 9.37, 6.46], "Hf20": [9.97, 4.2, 0.06], "Hf21": [1.61, 8.99, 2.24], "Hf22": [10.19, 6.52, 2.88], "Hf23": [7.77, 9.19, 8.01], "Hf24": [6.88, 1.93, 2.2], "Hf25": [0.23, 10.12, 8.13], "Hf26": [4.4, 6.13, 4.87], "Hf27": [4.11, 7.13, 1.28], "Hf28": [2.0, 7.46, 6.84], "Hf29": [1.72, 1.21, 0.14], "Hf30": [8.98, 7.84, 10.76], "Hf31": [9.47, 2.66, 7.6], "Hf32": [4.57, 2.64, 4.63], "Hf33": [1.31, 6.86, 10.36], "Hf34": [4.22, 10.75, 2.73], "Hf35": [7.54, 0.67, 5.51], "O36": [5.91, 6.32, 6.53], "O37": [1.08, 9.46, 6.24], "O38": [8.3, 10.36, 4.19], "O39": [10.89, 7.74, 1.1], "O40": [1.42, 5.94, 8.25], "O41": [3.9, 3.96, 0.49], "O42": [8.36, 4.91, 6.44], "O43": [4.77, 8.72, 10.52], "O44": [1.63, 2.27, 1.87], "O45": [2.92, 12.92, 5.52], "O46": [9.86, 4.17, 8.78], "O47": [5.77, 6.01, 0.48], "O48": [3.08, 4.05, 3.8], "O49": [10.38, 2.18, 0.23], "O50": [2.34, 2.45, 9.4], "O51": [8.77, 2.79, 3.06], "O52": [10.02, 6.48, 9.68], "O53": [5.26, 10.09, 4.49], "O54": [4.22, 5.5, 7.98], "O55": [8.57, 6.46, 1.55], "O56": [6.48, 1.84, 4.32], "O57": [3.57, 8.38, 7.98], "O58": [6.67, 10.97, 7.29], "O59": [7.33, 10.84, 9.79], "O60": [0.13, 5.08, 4.43], "O61": [7.0, 8.8, 5.87], "O62": [0.42, 2.4, 4.34], "O63": [8.83, 2.14, 5.75], "O64": [1.35, 4.74, 10.56], "O65": [10.68, 10.97, 4.02], "O66": [6.36, 8.0, 1.96], "O67": [7.37, 2.75, 7.96], "O68": [8.59, 9.35, 1.06], "O69": [3.64, 8.67, 2.54], "O70": [2.53, 3.62, 7.25], "O71": [4.54, 1.8, 2.78], "O72": [8.55, 0.98, 1.52], "O73": [10.65, 4.05, 6.44], "O74": [2.51, 5.83, 5.66], "O75": [3.22, 0.0, 0.67], "O76": [6.55, 5.36, 8.98], "O77": [4.63, 5.95, 2.85], "O78": [8.79, 7.82, 4.11], "O79": [1.26, 8.44, 8.75], "O80": [4.18, 0.38, 8.78], "O81": [0.54, 10.55, 1.32], "O82": [3.32, 10.74, 6.54], "O83": [2.19, -0.24, 3.37], "O84": [8.21, 5.38, 3.88], "O85": [5.37, 4.34, 5.25], "O86": [2.31, 6.24, 1.68], "O87": [6.34, 3.89, 2.11], "O88": [6.27, 7.04, 4.18], "O89": [4.9, 2.24, 6.76], "O90": [5.87, 8.63, 8.04], "O91": [10.81, 4.87, 1.8], "O92": [6.27, 1.91, 0.17], "O93": [0.72, 1.14, 7.0], "O94": [8.09, 4.01, 0.23], "O95": [6.27, 10.57, 2.16], "O96": [10.72, 7.36, 6.23], "O97": [2.37, 8.43, 0.4], "O98": [3.75, 7.97, 5.53], "O99": [9.25, 10.14, 6.7], "O100": [8.51, 7.34, 7.49], "O101": [0.61, 8.02, 3.7], "O102": [9.55, 9.42, 9.36], "O103": [4.92, 3.32, 8.99], "O104": [7.22, 8.08, 9.89], "O105": [3.35, 6.57, 10.04], "O106": [1.63, 10.9, 9.43], "O107": [9.58, 1.03, 8.72], "Fe108": [2.89, 4.46, 9.14]}}, "gap_in_hse06_ev": 5.43, "gap_in_r2scan_ev": 4.33, "levels": [{"charges": "+1/0", "above_valence_edge_in_hse06_ev": 0.76, "below_conduction_edge_in_hse06_ev": 4.67, "above_valence_edge_in_r2scan_ev": 0.19, "notes_on_hse06": ["Here the spin changes on the atoms beside the Fe, and hardly on the Fe itself."]}, {"charges": "0/−1", "above_valence_edge_in_hse06_ev": 1.18, "below_conduction_edge_in_hse06_ev": 4.25, "above_valence_edge_in_r2scan_ev": 1.08}, {"charges": "−1/−2", "above_valence_edge_in_hse06_ev": 3.12, "below_conduction_edge_in_hse06_ev": 2.31, "above_valence_edge_in_r2scan_ev": 2.65}, {"charges": "−2/−3", "above_valence_edge_in_hse06_ev": 5.15, "below_conduction_edge_in_hse06_ev": 0.28, "above_valence_edge_in_r2scan_ev": 4.12}], "vertical_levels": [{"from_charge": "+1", "to_charge": "0", "above_valence_edge_in_hse06_ev": 2.38, "below_conduction_edge_in_hse06_ev": 3.05}, {"from_charge": "0", "to_charge": "−1", "above_valence_edge_in_hse06_ev": 2.44, "below_conduction_edge_in_hse06_ev": 2.99}, {"from_charge": "−1", "to_charge": "0", "above_valence_edge_in_hse06_ev": 0.13, "below_conduction_edge_in_hse06_ev": 5.3}, {"from_charge": "−1", "to_charge": "−2", "above_valence_edge_in_hse06_ev": 4.31, "below_conduction_edge_in_hse06_ev": 1.13}, {"from_charge": "−2", "to_charge": "−1", "above_valence_edge_in_hse06_ev": 2.0, "below_conduction_edge_in_hse06_ev": 3.43}, {"from_charge": "−3", "to_charge": "−2", "above_valence_edge_in_hse06_ev": 4.06, "below_conduction_edge_in_hse06_ev": 1.37}], "u_by_charge_in_hse06_ev": {"−1": 1.94, "−2": 2.03}, "states_in_hse06": [{"charge": "+1", "unpaired_electrons": 5, "carriers": "on or beside the defect", "lowest_of_the_charges_tried_at_fermi_levels": "below 0.76 eV", "formation_energy_in_r2scan_ev": 7.5, "correction_included_in_hse06_ev": -0.04, "bonds_of_the_added_Fe": "O at 1.78, O at 1.80, O at 1.82, O at 1.86, O at 1.98 Å", "atoms_with_most_spin": [{"atom": "Fe108", "spin": 3.48}, {"atom": "O54", "spin": 0.72, "from_the_added_atom_angstrom": 2.0, "bonds": "Fe at 1.98, Hf at 2.22, Hf at 2.26 Å"}, {"atom": "O105", "spin": 0.37, "from_the_added_atom_angstrom": 3.2, "bonds": "Hf at 2.15, Hf at 2.20, Hf at 2.27, Hf at 2.62 Å"}], "other_minima": [{"uncorrected_energy_over_this_in_hse06_ev": 0.0, "unpaired_electrons": 3, "carriers": "some trapped elsewhere in the film"}, {"uncorrected_energy_over_this_in_hse06_ev": 0.12, "unpaired_electrons": 3, "carriers": "some trapped elsewhere in the film"}, {"uncorrected_energy_over_this_in_hse06_ev": 0.13, "unpaired_electrons": 5, "carriers": "some trapped elsewhere in the film"}, {"uncorrected_energy_over_this_in_hse06_ev": 0.63, "unpaired_electrons": 5, "carriers": "some trapped elsewhere in the film"}, {"uncorrected_energy_over_this_in_hse06_ev": 0.9, "unpaired_electrons": 3}, {"uncorrected_energy_over_this_in_hse06_ev": 0.97, "unpaired_electrons": 3, "carriers": "some trapped elsewhere in the film"}, {"uncorrected_energy_over_this_in_hse06_ev": 0.99, "unpaired_electrons": 3}], "unpaired_electrons_tried_in_either_method": [1, 3, 5], "starts": {"HSE06": 9, "r²SCAN": 24}, "largest_force_ev_per_angstrom": 0.038, "relaxed_positions_of_atoms_that_moved_over_0.15_angstrom": {"Hf3": [1.47, 0.61, 5.19], "Hf4": [10.5, 1.59, 2.49], "Hf6": [6.15, 1.34, 8.86], "Hf7": [9.53, 11.09, 10.8], "Hf10": [6.24, 4.13, 7.26], "Hf11": [5.26, 4.06, 10.62], "Hf12": [3.49, 1.94, 7.34], "Hf14": [5.57, 6.8, 9.08], "Hf15": [3.22, 9.72, 9.68], "Hf16": [7.47, 6.66, 5.75], "Hf17": [6.76, 9.41, 0.67], "Hf19": [4.82, 9.51, 6.58], "Hf24": [7.3, 2.37, 1.88], "Hf26": [4.24, 6.23, 4.71], "Hf27": [4.18, 7.32, 1.21], "Hf28": [1.97, 7.64, 6.83], "Hf29": [1.98, 1.48, 0.08], "Hf31": [9.59, 2.53, 7.52], "Hf32": [4.65, 2.9, 4.3], "Hf35": [7.13, 0.98, 5.41], "O36": [5.86, 6.2, 7.03], "O38": [8.19, 10.41, 4.46], "O41": [3.56, 3.2, 0.52], "O42": [8.21, 4.82, 6.45], "O43": [4.84, 9.05, 10.74], "O45": [3.03, 13.2, 5.51], "O46": [9.72, 4.12, 8.73], "O48": [3.03, 4.31, 3.71], "O49": [10.54, 2.17, 0.11], "O50": [2.2, 2.52, 8.97], "O51": [9.03, 2.91, 2.95], "O53": [5.38, 10.28, 4.65], "O54": [4.0, 5.18, 9.18], "O56": [6.56, 2.12, 3.87], "O57": [3.29, 8.96, 7.84], "O59": [7.43, 10.71, 9.87], "O61": [6.9, 8.66, 6.01], "O64": [1.38, 4.6, 10.33], "O67": [7.48, 2.55, 7.9], "O68": [8.76, 9.27, 1.14], "O70": [2.76, 3.92, 7.12], "O71": [4.13, 1.79, 2.82], "O74": [2.4, 5.99, 5.6], "O76": [6.52, 4.94, 9.09], "O77": [4.62, 6.08, 2.77], "O80": [4.26, 0.49, 8.71], "O82": [3.42, 11.06, 6.46], "O85": [5.35, 4.61, 5.23], "O86": [2.58, 6.08, 1.26], "O87": [5.96, 3.96, 2.02], "O88": [6.15, 7.05, 4.29], "O89": [5.34, 2.2, 6.18], "O90": [5.75, 8.63, 8.19], "O91": [10.96, 4.95, 1.64], "O93": [0.48, 1.1, 6.95], "O94": [8.15, 3.77, 0.63], "O99": [9.3, 9.93, 6.86], "O100": [8.43, 7.23, 7.55], "O103": [4.94, 3.02, 8.53], "O105": [3.55, 7.12, 9.75], "O106": [1.57, 10.93, 9.62], "Fe108": [2.25, 4.34, 8.78]}}, {"charge": "0", "unpaired_electrons": 4, "carriers": "on or beside the defect", "lowest_of_the_charges_tried_at_fermi_levels": "above 0.76 eV and below 1.18 eV", "formation_energy_in_r2scan_ev": 7.7, "bonds_of_the_added_Fe": "O at 1.76, O at 1.83, O at 1.85, O at 1.86, O at 1.92 Å", "atoms_with_most_spin": [{"atom": "Fe108", "spin": 3.49}, {"atom": "O54", "spin": 0.16, "from_the_added_atom_angstrom": 1.9, "bonds": "Fe at 1.86, Hf at 2.02, Hf at 2.13 Å"}, {"atom": "O40", "spin": 0.14, "from_the_added_atom_angstrom": 1.9, "bonds": "Fe at 1.92, Hf at 2.15, Hf at 2.20, Hf at 2.39 Å"}], "other_minima": [{"uncorrected_energy_over_this_in_hse06_ev": 0.26, "unpaired_electrons": 4}, {"uncorrected_energy_over_this_in_hse06_ev": 0.45, "unpaired_electrons": 4}], "unpaired_electrons_tried_in_either_method": [0, 2, 4], "starts": {"HSE06": 4, "r²SCAN": 19}, "largest_force_ev_per_angstrom": 0.035, "relaxed_positions_of_atoms_that_moved_over_0.15_angstrom": {"Hf2": [6.82, 8.98, 3.92], "Hf5": [6.89, 5.76, 2.24], "Hf6": [6.02, 1.32, 8.57], "Hf7": [8.87, 11.63, 10.81], "Hf10": [5.08, 4.23, 7.48], "Hf11": [5.84, 3.95, 10.72], "Hf12": [2.92, 1.5, 7.57], "Hf14": [5.45, 6.75, 9.12], "Hf15": [3.34, 9.52, 9.61], "Hf16": [7.42, 6.61, 5.87], "Hf17": [6.75, 9.31, 0.66], "Hf18": [2.54, 4.15, 1.7], "Hf20": [9.75, 4.39, 0.08], "Hf21": [1.45, 9.16, 2.22], "Hf23": [7.62, 9.15, 8.06], "Hf24": [6.98, 1.85, 2.46], "Hf26": [4.31, 6.11, 4.67], "Hf27": [4.18, 7.31, 1.34], "Hf29": [1.39, 1.18, -0.04], "Hf30": [9.16, 8.02, 10.68], "Hf31": [9.86, 2.56, 7.62], "Hf33": [1.44, 6.95, 10.33], "Hf34": [4.24, 10.64, 2.51], "Hf35": [7.69, 0.86, 5.8], "O36": [5.67, 6.21, 6.91], "O38": [8.19, 10.37, 4.48], "O41": [4.07, 3.66, 0.69], "O42": [8.59, 5.03, 6.28], "O43": [4.67, 9.4, 11.17], "O44": [1.48, 2.39, 1.61], "O46": [9.67, 4.18, 8.77], "O49": [9.98, 2.39, 0.36], "O50": [1.82, 2.62, 9.11], "O53": [5.17, 9.93, 4.44], "O54": [3.91, 5.34, 8.7], "O55": [8.57, 6.85, 1.58], "O56": [6.57, 1.91, 4.5], "O57": [3.3, 8.67, 7.75], "O58": [6.51, 10.79, 7.16], "O59": [7.2, 10.66, 9.73], "O61": [6.81, 8.62, 6.04], "O63": [9.1, 2.26, 5.76], "O64": [1.6, 4.8, 10.37], "O66": [6.31, 7.94, 2.1], "O67": [7.84, 1.91, 7.83], "O68": [8.74, 9.54, 0.93], "O69": [3.4, 8.66, 2.66], "O70": [2.91, 3.68, 7.23], "O71": [4.65, 1.64, 2.86], "O72": [8.62, 0.84, 1.85], "O73": [10.87, 4.1, 6.53], "O75": [3.0, 0.28, 0.66], "O76": [6.41, 4.92, 8.93], "O78": [8.68, 7.8, 4.36], "O81": [0.43, 10.76, 1.3], "O82": [3.35, 10.84, 6.37], "O83": [2.21, -0.06, 3.26], "O84": [8.37, 5.37, 3.63], "O85": [5.18, 4.37, 5.33], "O86": [2.5, 6.2, 1.42], "O87": [6.31, 3.73, 2.18], "O88": [6.22, 6.88, 4.29], "O90": [5.64, 8.64, 8.3], "O91": [10.81, 5.08, 1.61], "O92": [6.99, 1.88, 0.08], "O94": [7.92, 4.61, 0.55], "O95": [6.41, 10.57, 2.25], "O97": [2.22, 8.65, 0.4], "O100": [8.37, 7.26, 7.61], "O101": [0.45, 8.09, 3.67], "O102": [9.43, 9.42, 9.19], "O103": [4.96, 2.92, 9.11], "O105": [3.62, 7.39, 9.98], "O106": [1.94, 10.91, 9.14], "O107": [10.11, 1.08, 9.09], "Fe108": [2.32, 4.37, 8.82]}}, {"charge": "−1", "unpaired_electrons": 5, "carriers": "on or beside the defect", "lowest_of_the_charges_tried_at_fermi_levels": "above 1.18 eV and below 3.12 eV", "formation_energy_in_r2scan_ev": 8.78, "correction_included_in_hse06_ev": 0.2, "bonds_of_the_added_Fe": "O at 1.89, O at 1.92, O at 1.94, O at 1.96, O at 1.99 Å", "atoms_with_most_spin": [{"atom": "Fe108", "spin": 4.24}, {"atom": "O54", "spin": 0.14, "from_the_added_atom_angstrom": 1.9, "bonds": "Fe at 1.89, Hf at 2.01, Hf at 2.07 Å"}, {"atom": "O64", "spin": 0.14, "from_the_added_atom_angstrom": 1.9, "bonds": "Fe at 1.92, Hf at 2.12, Hf at 2.17, Hf at 2.51 Å"}, {"atom": "O40", "spin": 0.13, "from_the_added_atom_angstrom": 2.0, "bonds": "Fe at 1.96, Hf at 2.13, Hf at 2.17, Hf at 2.37 Å"}], "other_minima": [{"uncorrected_energy_over_this_in_hse06_ev": 0.25, "unpaired_electrons": 5}], "unpaired_electrons_tried_in_either_method": [1, 3, 5], "starts": {"HSE06": 2, "r²SCAN": 18}, "largest_force_ev_per_angstrom": 0.038, "relaxed_positions_of_atoms_that_moved_over_0.15_angstrom": {"Hf2": [6.82, 8.99, 3.89], "Hf5": [6.88, 5.78, 2.25], "Hf6": [6.01, 1.3, 8.52], "Hf7": [8.87, 11.65, 10.82], "Hf10": [5.1, 4.23, 7.42], "Hf11": [5.88, 3.99, 10.69], "Hf14": [5.45, 6.75, 9.08], "Hf15": [3.31, 9.48, 9.58], "Hf16": [7.47, 6.59, 5.8], "Hf17": [6.73, 9.34, 0.62], "Hf18": [2.54, 4.16, 1.66], "Hf20": [9.84, 4.39, 0.09], "Hf21": [1.47, 9.17, 2.21], "Hf24": [7.0, 1.87, 2.42], "Hf26": [4.33, 6.1, 4.67], "Hf27": [4.19, 7.32, 1.32], "Hf29": [1.41, 1.18, -0.06], "Hf30": [9.14, 8.02, 10.71], "Hf31": [9.86, 2.55, 7.61], "Hf34": [4.24, 10.67, 2.5], "Hf35": [7.68, 0.87, 5.78], "O36": [5.7, 6.19, 6.82], "O38": [8.2, 10.37, 4.47], "O41": [4.06, 3.74, 0.59], "O42": [8.6, 5.0, 6.3], "O43": [4.67, 9.39, 11.1], "O44": [1.5, 2.39, 1.63], "O46": [9.69, 4.16, 8.78], "O49": [10.01, 2.39, 0.37], "O50": [1.88, 2.54, 9.12], "O53": [5.19, 9.96, 4.43], "O54": [3.96, 5.4, 8.59], "O55": [8.56, 6.88, 1.64], "O56": [6.59, 1.91, 4.46], "O57": [3.33, 8.62, 7.73], "O58": [6.52, 10.77, 7.13], "O59": [7.22, 10.69, 9.7], "O61": [6.82, 8.6, 6.0], "O63": [9.12, 2.24, 5.74], "O67": [7.83, 1.92, 7.8], "O68": [8.73, 9.56, 0.92], "O69": [3.44, 8.68, 2.64], "O70": [2.97, 3.64, 7.14], "O71": [4.65, 1.67, 2.82], "O72": [8.64, 0.85, 1.87], "O73": [10.89, 4.08, 6.54], "O75": [3.02, 0.29, 0.66], "O76": [6.44, 4.95, 8.9], "O77": [4.71, 5.93, 2.71], "O78": [8.71, 7.82, 4.34], "O81": [0.44, 10.75, 1.31], "O82": [3.35, 10.81, 6.38], "O83": [2.21, -0.07, 3.26], "O84": [8.33, 5.38, 3.71], "O86": [2.5, 6.23, 1.46], "O88": [6.24, 6.89, 4.24], "O89": [5.02, 2.16, 6.72], "O90": [5.66, 8.63, 8.27], "O91": [10.74, 5.08, 1.72], "O92": [7.02, 1.9, 0.11], "O94": [7.98, 4.63, 0.53], "O97": [2.23, 8.64, 0.41], "O100": [8.36, 7.25, 7.57], "O101": [0.48, 8.11, 3.68], "O102": [9.44, 9.37, 9.17], "O103": [5.01, 2.93, 9.08], "O105": [3.6, 7.35, 9.98], "O106": [1.92, 10.87, 9.16], "O107": [10.09, 1.07, 9.08], "Fe108": [2.37, 4.41, 8.88]}}, {"charge": "−2", "unpaired_electrons": 4, "carriers": "on or beside the defect", "lowest_of_the_charges_tried_at_fermi_levels": "above 3.12 eV and below 5.15 eV", "formation_energy_in_r2scan_ev": 11.43, "correction_included_in_hse06_ev": 0.57, "bonds_of_the_added_Fe": "O at 2.01, O at 2.01, O at 2.04, O at 2.07 Å", "atoms_with_most_spin": [{"atom": "Fe108", "spin": 3.68}], "other_minima": [{"uncorrected_energy_over_this_in_hse06_ev": 0.19, "unpaired_electrons": 4}], "unpaired_electrons_tried_in_either_method": [0, 2, 4], "starts": {"HSE06": 2, "r²SCAN": 20}, "largest_force_ev_per_angstrom": 0.023, "relaxed_positions_of_atoms_that_moved_over_0.15_angstrom": {"Hf1": [1.81, 4.08, 5.34], "Hf5": [6.87, 5.86, 2.26], "Hf6": [5.98, 1.37, 8.49], "Hf7": [8.76, 11.65, 10.78], "Hf9": [9.52, 3.94, 4.63], "Hf10": [4.97, 4.37, 7.37], "Hf14": [5.19, 6.97, 9.19], "Hf18": [2.45, 4.06, 1.68], "Hf20": [9.83, 4.36, 0.06], "Hf21": [1.53, 9.15, 2.23], "Hf23": [7.71, 9.07, 7.94], "Hf24": [6.94, 1.92, 2.4], "Hf26": [4.56, 6.25, 4.83], "Hf28": [2.21, 7.33, 6.98], "Hf29": [1.3, 1.14, -0.07], "Hf30": [9.07, 8.02, 10.72], "Hf31": [9.83, 2.56, 7.58], "Hf32": [4.48, 2.47, 4.62], "Hf35": [7.67, 0.87, 5.72], "O36": [6.03, 5.91, 6.31], "O38": [8.24, 10.41, 4.4], "O41": [3.98, 3.82, 0.51], "O42": [8.74, 4.98, 6.28], "O44": [1.49, 2.22, 1.64], "O45": [2.86, 13.0, 5.69], "O46": [9.68, 4.15, 8.76], "O48": [2.93, 3.75, 3.62], "O49": [10.01, 2.34, 0.36], "O50": [1.95, 2.5, 9.26], "O54": [3.96, 6.09, 7.74], "O55": [8.56, 6.87, 1.66], "O56": [6.52, 1.91, 4.45], "O57": [3.46, 8.71, 7.92], "O58": [6.52, 10.78, 7.1], "O59": [7.18, 10.7, 9.63], "O61": [6.94, 8.62, 5.86], "O63": [9.1, 2.24, 5.7], "O64": [1.21, 4.72, 10.65], "O67": [7.8, 1.94, 7.76], "O68": [8.58, 9.55, 0.88], "O70": [2.97, 3.74, 7.29], "O72": [8.56, 0.85, 1.84], "O73": [10.96, 4.03, 6.52], "O74": [2.58, 5.91, 5.49], "O75": [2.97, 0.0, 0.62], "O76": [6.13, 5.22, 8.91], "O79": [1.26, 8.42, 8.94], "O82": [3.36, 10.86, 6.42], "O83": [2.22, -0.09, 3.34], "O84": [8.33, 5.39, 3.76], "O85": [4.8, 4.25, 5.26], "O88": [6.4, 7.0, 4.09], "O90": [5.81, 8.45, 7.99], "O91": [10.58, 4.96, 1.81], "O92": [6.98, 1.93, 0.03], "O94": [7.94, 4.63, 0.39], "O96": [10.88, 7.42, 6.33], "O102": [9.45, 9.35, 9.16], "O103": [5.03, 3.05, 9.04], "O106": [1.83, 10.94, 9.15], "O107": [10.03, 1.07, 9.09], "Fe108": [2.53, 4.42, 9.13]}}, {"charge": "−3", "unpaired_electrons": 3, "carriers": "on or beside the defect", "lowest_of_the_charges_tried_at_fermi_levels": "above 5.15 eV", "formation_energy_in_r2scan_ev": 15.54, "correction_included_in_hse06_ev": 1.13, "bonds_of_the_added_Fe": "O at 2.05, O at 2.10, O at 2.12, O at 2.23, O at 2.28, O at 2.40 Å", "atoms_with_most_spin": [{"atom": "Fe108", "spin": 3.3}, {"atom": "Hf10", "spin": -0.23, "from_the_added_atom_angstrom": 2.8, "bonds": "O at 2.08, O at 2.10, O at 2.10, O at 2.12, O at 2.18, O at 2.20, O at 2.30 Å"}], "other_minima": [{"uncorrected_energy_over_this_in_hse06_ev": -0.48, "unpaired_electrons": 5, "carriers": "some trapped elsewhere in the film"}, {"uncorrected_energy_over_this_in_hse06_ev": -0.45, "unpaired_electrons": 3, "carriers": "some trapped elsewhere in the film"}], "unpaired_electrons_tried_in_either_method": [1, 3, 5], "starts": {"HSE06": 3, "r²SCAN": 21}, "largest_force_ev_per_angstrom": 0.025, "relaxed_positions_of_atoms_that_moved_over_0.15_angstrom": {"Hf1": [1.91, 4.15, 5.36], "Hf5": [6.85, 5.87, 2.3], "Hf6": [5.98, 1.31, 8.4], "Hf7": [8.74, 11.66, 10.83], "Hf9": [9.59, 3.93, 4.6], "Hf10": [4.9, 4.35, 7.48], "Hf12": [2.85, 1.66, 7.65], "Hf16": [7.76, 6.54, 5.6], "Hf18": [2.43, 4.01, 1.65], "Hf20": [9.84, 4.34, 0.06], "Hf21": [1.54, 9.12, 2.21], "Hf23": [7.72, 9.02, 7.9], "Hf24": [6.95, 1.94, 2.39], "Hf26": [4.57, 6.29, 4.95], "Hf28": [2.2, 7.4, 6.96], "Hf29": [1.26, 1.12, -0.08], "Hf30": [9.08, 7.99, 10.71], "Hf31": [9.84, 2.55, 7.56], "Hf32": [4.46, 2.49, 4.64], "Hf35": [7.7, 0.88, 5.69], "O36": [6.13, 5.65, 6.2], "O38": [8.23, 10.39, 4.41], "O41": [3.98, 3.79, 0.48], "O42": [8.82, 4.96, 6.25], "O44": [1.48, 2.17, 1.63], "O45": [2.84, 13.03, 5.7], "O46": [9.68, 4.13, 8.74], "O48": [2.87, 3.7, 3.57], "O49": [9.99, 2.31, 0.38], "O50": [1.91, 2.5, 9.29], "O54": [4.08, 6.29, 7.52], "O55": [8.55, 6.85, 1.65], "O56": [6.51, 1.97, 4.48], "O57": [3.43, 8.78, 7.9], "O58": [6.54, 10.76, 7.03], "O59": [7.16, 10.74, 9.66], "O60": [0.3, 5.14, 4.41], "O61": [6.94, 8.56, 5.87], "O63": [9.14, 2.23, 5.68], "O64": [1.15, 4.68, 10.66], "O67": [7.83, 1.89, 7.71], "O68": [8.58, 9.53, 0.86], "O70": [2.91, 3.76, 7.37], "O72": [8.57, 0.78, 1.9], "O73": [11.01, 4.01, 6.49], "O74": [2.51, 6.05, 5.44], "O75": [2.95, -0.03, 0.61], "O76": [6.17, 5.27, 8.9], "O79": [1.26, 8.41, 8.93], "O82": [3.37, 10.89, 6.39], "O84": [8.36, 5.38, 3.76], "O85": [4.38, 4.29, 5.36], "O86": [2.35, 6.07, 1.64], "O88": [6.41, 6.99, 4.1], "O91": [10.55, 4.92, 1.83], "O92": [7.05, 1.97, 0.21], "O94": [7.95, 4.64, 0.37], "O95": [6.24, 10.63, 1.99], "O96": [10.82, 7.46, 6.32], "O98": [3.86, 8.07, 5.51], "O102": [9.44, 9.3, 9.13], "O103": [5.26, 3.01, 9.06], "O106": [1.8, 10.92, 9.16], "O107": [10.0, 1.05, 9.09], "Fe108": [2.72, 4.46, 9.29]}}]}